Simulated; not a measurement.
{"formula": "NaBr", "space_group": "Fm-3m", "property": "sound speeds, the Debye temperature, and rough estimates of the thermal conductivity", "method": {"name": "Christoffel's equation for sound, starting from the crystal as relaxed in LAK", "program": "VASP 6.6.1", "run_in": "LAK", "by_quantity": ["Debye temperature, longitudinal speed of sound, transverse speed of sound: LAK, from the elastic constants"], "in_general": "The elastic constants, from strained cells in the ground state's own method, give the speeds and the Debye temperature. Cahill's model gives the conductivity of a glass, and Slack's formula a rough one for the crystal, with no scattering calculated and the anharmonicity guessed from Poisson's ratio. In our test on 51 measured crystals, with r²SCAN's elastic constants, Slack's was typically off by a factor of 2.6, either way. The ground state's own program gives the stresses. Our own scripts fit the elastic constants to them, and apply the published formulas.", "as_run": ["VASP left the PAW compensation charge out of the functional (LNOAUGXC), except in each run's rough start in PBEsol.", "The strained cells have a finer grid for the orbitals than the relaxation had (PREC = Accurate)."]}, "values": {"longitudinal_sound_speed_of_a_polycrystal_in_km/s": 3.65, "shear_sound_speed_of_a_polycrystal_in_km/s": 2.09, "Debye_mean_of_the_sound_speeds_in_km/s": 2.3, "highest_sound_speed_in_any_direction_in_km/s": 3.94, "lowest_sound_speed_in_any_direction_in_km/s": 1.87, "acoustic_impedance_of_a_polycrystal_in_MRayl": 12.0, "Debye_temperature_from_the_elastic_constants_in_K": 231, "least_lattice_thermal_conductivity_at_300_K_by_Cahill's_model_in_W/(m_K)": 0.48, "lattice_thermal_conductivity_at_300_K_by_Slack's_formula_in_W/(m_K)": 5.3}, "structure": {"cell": {"a": 5.91}, "sites": [["Na", "4a", 0, 0, 0], ["Br", "4b", 0.5, 0.5, 0.5]], "relaxed_in": "LAK", "starting_structure": "a measured one from the Crystallography Open Database"}, "notes_on_the_results": {"notes": ["Sound, from the elastic constants by VASP's LAK: in a polycrystal 3.65 km/s lengthwise and 2.09 in shear, from a bulk modulus of 24.6 GPa, a shear modulus of 14.2 GPa and a density of 3.28 g/cm³. Its acoustic impedance is 12.0 MRayl.", "The three waves' speeds in km/s are 3.94, 1.87 and 1.87 along a. Over all directions they range from 1.87 to 3.94.", "Debye temperature: 231 K, from a mean speed of 2.30 km/s, which is over the single crystal's directions and weights the slowest waves most.", "Cahill's model gives 0.48 W/(m K) at 300 K for the conductivity that its lattice would have as a glass, which is roughly the least that it could have.", "Slack's formula gives 5.3 W/(m K) at 300 K, for 2 atoms in the primitive cell and a Grüneisen parameter of 1.54, which is only guessed from Poisson's ratio, 0.26. No scattering of phonons was calculated.", "VASP left the PAW compensation charge out of the functional (LNOAUGXC), except in each run's rough start in PBEsol. The crystal was first relaxed again with that setting, which made its volume 1.0% larger. This calculation doesn't test the error that LNOAUGXC itself brings.", "The strained cells have a finer grid for the orbitals than the relaxation had (PREC = Accurate).", "Each strained cell's stress is from a further run on its relaxed atoms, which was restarted until that stress changed by under 0.004 GPa."]}, "run_times": {"this_calculation": ["VASP, LAK single point for the elastic constants, 4 runs (2 atoms): from 66 s (5×5×5 k-mesh, light settings) to 7.7 min (7×7×7 k-mesh, restarted until its stress was steady) on 4 vCPUs, summing to 15 min.", "The learned potential PET-OMat, finite-difference Hessian to precondition DFT's relaxation for the elastic constants, 3 runs (2 atoms): 1 to 12 s each on 4 vCPUs, summing to 14 s.", "VASP, LAK relaxation for the elastic constants (2 atoms, 5×5×5 k-mesh, 3 steps): 6.7 min on 4 vCPUs (AMD EPYC).", "VASP, LAK relaxation in a fixed cell for the elastic constants, 2 runs (2 atoms, 7×7×7 k-mesh, 1 step): 2.9 to 5.3 min each on 4 vCPUs (AMD EPYC).", "Together these used 2.0 vCPU-hours."]}}